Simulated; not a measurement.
{"formula": "AcBeUN3", "space_group": "P2_1/m", "property": "band gap", "method": {"name": "HSE06, without phonons or spin–orbit coupling", "program": "dft", "known_error": "In our tests HSE06 left no gap in two magnets that are measured to have one of about 1 eV or more."}, "notes": ["The calculation keeps the crystal's symmetry, so it could miss a gap that needs orbitals or charges to order, or atoms to pair.", "The remaining notes are on the crystal's structure and ground state.", "A partly filled 5f shell has several states in r²SCAN, and a calculation can end in one that is up to 0.1 eV per atom above the lowest, with another gap and another ranking of the magnetic orders. In our tests, r²SCAN's volumes for metals with moments on uranium ran from 4% too small to 7% too large. In our tests against measurement, r²SCAN bound U₂N₃ too strongly, by 0.12 to 0.15 eV per atom, though it had UN's formation energy right.", "DFT can miss strong correlation in the 5f bands of uranium, so the real states at the Fermi level may be quite different.", "r²SCAN can give a metal moments that are too large, or that the real one lacks, and can choose the wrong order."], "caution": "The crystal's structure or ground state is in some doubt; see the notes after the results.", "structure": {"cell": {"a": 7.183, "b": 3.481, "c": 7.471, "beta": 103.67}, "sites": [["Be", "2e", 0.103, 0.25, 0.0687], ["Ac", "2e", 0.7241, 0.25, 0.1845], ["U", "2e", 0.6784, 0.25, 0.6646], ["N", "2e", 0.3455, 0.25, 0.123], ["N", "2e", 0.3618, 0.25, 0.5652], ["N", "2e", 0.9778, 0.25, 0.8488]], "relaxed_in": "r²SCAN", "starting_structure": "a calculated one from the Alexandria database"}, "values": {"band_gap_eV": 0.0}, "ground_state": {"method": "r²SCAN", "program": "dft", "energy_above_hull_meV_per_atom": 32, "band_gap_eV": 0.0, "band_gap_with_spin_orbit_eV": 0.0, "magnetic_order": "antiferromagnetic", "kind_of_order_is_decided_in_this_method": false}, "notes_on_the_results": {"notes": ["The valence and conduction bands overlap, by at least 0.15 eV.", "The remaining notes are on the crystal's structure and ground state.", "The ground state's moments on uranium are the spins alone, without the orbital moments that spin–orbit coupling brings. The real moments on uranium, and their order, may be quite different, and in many such metals they vanish.", "The magnetic order is undecided, since the lowest states are too close to rank with confidence."]}, "run_times": {"this_property": ["HSE06 single point with band energies, 2 runs (24 atoms, 15 k-points, bands at 8 k-points, spin-polarised): 10 to 16 min each on 32 vCPUs (Intel Xeon).", "PBEsol+U single point, 3 runs (24 atoms, 10 k-points, spin-polarised): 33 to 94 s each on 4 vCPUs, summing to 3.0 min.", "PBEsol+U search for the lowest filling of the orbitals (24 atoms, 10 k-points, spin-polarised, light settings): 4.3 min on 4 vCPUs (AMD EPYC).", "Together these used 14 vCPU-hours."]}}